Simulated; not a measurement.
{"formula": "Ca2CuSi", "space_group": "P2_1/m", "property": "orbital make-up of the electronic states", "method": {"name": "r²SCAN, with Löwdin's projections of the states", "program": "our DFT code", "known_error": "In our tests on 61 crystals, our DFT code and VASP agreed within 0.05 eV on a centre and 1 point on a share nine times in ten, but another choice of orbitals often changes a share by 10 to 60% of itself, and typically moves a centre by 0.1 eV, or by 0.3 for an early metal's d and 0.7 for a metal's p."}, "notes": ["Our DFT code projects the states on free atoms' orbitals, made orthogonal by Löwdin's method, and our own script averages over energy, so counts and shares are approximate.", "A shell's centre is the mean energy of the middle 80% of its filled states, over all its element's atoms, and its marks are the means around their 10% and 90% points. Its count includes its share of the bonds, so a formally empty shell has one too.", "Energies are from the Fermi level, and states are counted down to −12 eV, or −17 for Si 3p. A shell may have gaps between its marks, so its centre is a mean and needn't be a level. Weight in a distant band can pull a mark far out, and the centre too.", "Densities of states are of both spins, and are converged to about 5%, except beside narrow peaks and in dips. Those at the Fermi level are averaged over about 0.1 eV, so beside a steep edge they take in its tail.", "The rest of the states lies in shells that aren't named, such as most elements' outer s, or in no orbital, as between the atoms. Most metals' empty p shells aren't projected on, so their neighbours' counts and shares take in part of that weight.", "The empty d shell of Ca is projected on for the shares, and not for the counts.", "The d shell of Ca is wide enough to take in part of the neighbours' states, so its weight at the Fermi level can be too high."], "caution": "The crystal's structure or ground state is in some doubt; see the notes after the results.", "values": {"filled_shells": {"Cu 3d": {"electrons_per_atom": 9.8, "centre_eV": -3.18, "lower_mark_eV": -3.6, "upper_mark_eV": -2.5}, "Si 3p": {"electrons_per_atom": 4.2, "centre_eV": -2.03, "lower_mark_eV": -4.1, "upper_mark_eV": -0.5}}, "states_at_the_fermi_level_per_eV_per_atom": 0.45, "mean_states_per_eV_per_atom_in_ranges_from_the_fermi_level": {"−1.5 to 0 eV": 0.55, "−0.3 to 0 eV": 0.48, "0 to 0.3 eV": 0.47, "0 to 1.5 eV": 0.61}, "shares_at_the_fermi_level_percent": {"Ca 3d": 39, "Si 3p": 25, "Cu 3d": 3, "the rest": 32}, "states_at_the_fermi_level_per_eV_per_atom_of_its_element": {"Ca 3d": 0.35, "Cu 3d": 0.061, "Si 3p": 0.45}}, "structure": {"cell": {"a": 5.786, "b": 4.248, "c": 8.32, "beta": 108.77}, "sites": [["Ca", "2e", 0.2144, 0.25, 0.4358], ["Ca", "2e", 0.7114, 0.25, 0.9226], ["Cu", "2e", 0.691, 0.25, 0.269], ["Si", "2e", 0.1597, 0.25, 0.7834]], "relaxed_in": "r²SCAN", "starting_structure": "a calculated one from the Alexandria database"}, "ground_state": {"method": "r²SCAN", "program": "our DFT code", "energy_above_hull_meV_per_atom": 54, "magnetic_order": "ferromagnetic", "kind_of_order_is_decided_in_this_method": false}, "notes_on_the_results": {"notes": ["Within 1.5 eV of the Fermi level the density of states, per eV and atom and averaged over about 0.1 eV, is highest (0.84) at +1.35 eV. Within 1.5 eV of the Fermi level it is lowest (0.32) at +0.40 eV.", "The remaining notes are on the crystal's structure and ground state.", "Another structure of this formula, one from Alexandria in space group R3m, lies 19 meV per atom below the crystal.", "The magnetic order is undecided, since a rougher run with opposed spins, which are slight within the atomic spheres, ended near or below parallel spins and wasn't followed up. DFT often gives a metal weak moments that the real one lacks, so this one's may not be real."]}, "run_times": {"this_property": ["Our DFT code, r²SCAN single point with density of states, 2 runs (8 atoms, 315 k-points, 1,728-point k-mesh for the density of states, spin-polarised): 46 to 69 s each on 16 vCPUs (AMD EPYC).", "Of these, the runs added for the analysis of the shells (methods run: r²SCAN) used 18 vCPU-minutes.", "Of these, the runs added for the analysis of the Fermi level (methods run: r²SCAN) used 12 vCPU-minutes.", "A calculation may also rest on runs that weren't added for it."]}}